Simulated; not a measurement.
{"formula": "ZnTa1.5Sb0.5O6", "space_group": "P4_2/mnm", "property": "random alloy", "of": {"alloy": "Zn(Ta1-xSbx)2O6", "x": 0.25}, "method": {"name": "r²SCAN on a special quasirandom cell of 126 atoms, at 0 K and without the entropy of mixing; the gap is HSE06's without spin–orbit coupling, self-consistent on one k-point, plus what a dense mesh adds in the end members, and with degenerate band edges averaged", "program": "The DFT code, and icet 4.0 for the arrangement", "known_error": "In our tests on seven alloys with a gap and no moments, whose interaction parameters were between 0 and 0.25 eV, those lay 0.03 eV from measured or fitted values on average, usually above."}, "notes": ["In our tests two codes' mixing energies differed by up to 1.3 meV per atom, which here would be 0.03 eV in the interaction parameter.", "The distances are means over each shared site's 6 nearest atoms."], "values": {"band_gap_eV": null, "end_members_gaps_in_this_structure_eV": {"ZnTa2O6": 4.51, "ZnSb2O6": 2.77}, "mixing_energy_meV_per_atom": 2.8, "interaction_parameter_eV_per_shared_site": 0.068, "formation_energy_eV_per_atom": -2.488, "density_g_per_cm3": 7.95, "volume_Å3_per_atom": 11.45, "volume_above_vegards_law_percent": 0.2, "mean_nearest_neighbour_distances_Å": {"Ta–O": 1.99, "Sb–O": 1.99}}, "structure": {"cell": {"a": 4.729, "c": 9.216}, "sites": [["Zn", "2a", 0, 0, 0], [{"Ta": 0.75, "Sb": 0.25}, "4e", 0, 0, 0.3315], ["O", "4f", 0.3114, 0.3114, 0], ["O", "8j", 0.2967, 0.2967, 0.3233]], "relaxed_in": "r²SCAN", "starting_structure": "one between the relaxed ZnTa2O6 and ZnSb2O6, both begun in the structure of ZnTa2O6, which is a calculated one from the Materials Cloud three-dimensional crystals database, as copied in the data set Massive Atomic Diversity"}, "ground_state": {"method": "r²SCAN", "program": "dft", "energy_above_hull_meV_per_atom": 8}, "notes_on_the_results": {"notes": ["Its gap in HSE06 has no value. Taken as they stand, this cell's levels give 4.52 eV, but that is 0.4 eV above the line between the end members' gaps, and so small a cell probably lacks the clusters that would narrow it.", "Among measured and predicted phases the hull is of ZnTa2O6 (Pbcn) and ZnSb2O6 (P4_2/mnm), and lies 5 meV per atom below the end members in this structure, from which the mixing energy is taken.", "The structure is the supercell's average, in ZnTa2O6's symmetry, and the atoms lie up to 0.06 Å from its sites. A learned potential took the relaxation's first steps, and DFT finished it.", "The formation energy is relative to hcp Zn, rhombohedral Sb, bcc Ta and O₂ molecules."]}, "run_times": {"this_property": ["r²SCAN single point, 3 runs (18 atoms): from 8 s (36 k-points) to 15 s (192 k-points) on 4 vCPUs (Intel Xeon), summing to 37 s.", "r²SCAN relaxation (18 atoms, 75 k-points, 5 steps): 15 s on 4 vCPUs (Intel Xeon).", "r²SCAN single point with band energies (18 atoms, 75 k-points, bands at 58 k-points): 10 s on 16 vCPUs (Intel Xeon).", "r²SCAN single point with band energies (18 atoms, 75 k-points, bands at 3 k-points): 8 s on 4 vCPUs (Intel Xeon).", "r²SCAN+SOC single point with band energies (18 atoms, 36 k-points, bands at 11 k-points): 6 s on 16 vCPUs (AMD EPYC).", "The learned potential PET-MAD, first guess at the structure, which DFT may not use (18 atoms): 12 s on 4 vCPUs (AMD EPYC).", "r²SCAN single point, 5 runs (18 atoms): from 12 s to 14 s (both of those: 56 k-points) on 4 vCPUs (AMD EPYC), summing to 66 s.", "r²SCAN relaxation, 3 runs (18 atoms): from 8 s (36 k-points, 2 steps) to 16 s (75 k-points, 7 steps) on 4 vCPUs (AMD EPYC), summing to 39 s.", "r²SCAN relaxation (126 atoms, 2×2×2 k-mesh, 5 steps): 82 s on 16 vCPUs (AMD EPYC).", "r²SCAN single point with band energies, 2 runs: 7 s (18 atoms, 75 k-points, bands at 58 k-points) and 26 s (126 atoms, 1 k-point, bands at 3 k-points) on 16 vCPUs (AMD EPYC).", "r²SCAN single point with band energies, 3 runs (18 atoms): from 7 s (7 k-points, bands at 4 k-points) to 9 s (75 k-points, bands at 15 k-points) on 4 vCPUs (AMD EPYC), summing to 23 s.", "The learned potential PET-MAD, relaxations of the shaken end members, with the choice of their supercell (126 atoms): 85 s on 4 vCPUs (AMD EPYC).", "HSE06 single point with band energies, 4 runs (18 atoms, bands at 4 k-points): from 10 s (32 k-points) to 28 s (7 k-points) on 16 vCPUs (AMD EPYC), summing to 77 s.", "icet and the learned potential PET-MAD, search for a special quasirandom structure, and its relaxation to start DFT from (126 atoms): 63 s on 4 vCPUs (AMD EPYC).", "r²SCAN+SOC single point with band energies, 2 runs (18 atoms, 7 k-points, bands at 4 k-points): 17 s each on 4 vCPUs (AMD EPYC).", "HSE06 single point with unfolded bands (126 atoms, 1 k-point, bands at 2 k-points): 28 min on 16 vCPUs (AMD EPYC).", "Together these used 8.7 vCPU-hours.", "Of these, the runs added for a random alloy's supercell (methods run: r²SCAN, a learned potential, HSE06, r²SCAN+SOC) used 8.7 vCPU-hours.", "A calculation may also rest on runs that weren't added for it.", "Its runs, timed or not, include those on its pure end members."]}}